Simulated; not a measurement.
{"formula": "Mg6NiBi2", "space_group": "P-62m", "property": "Bader charges", "method": {"name": "r²SCAN, with Bader's analysis of the density", "program": "our DFT code", "known_error": "In our tests on over 100 crystals, our DFT code's and VASP's mean charges of an element differed by 0.01 e in the median, and by about 0.3 e at most, in perchlorates, where our DFT code's match a calculation with all the electrons."}, "notes": ["A Bader charge is not an oxidation state: in a salt it's usually smaller, and in an alloy it also counts how the atoms share the space.", "Our own script averages the atoms' charges, and gives any maximum of the density on a bond between two like atoms of a non-metal or metalloid to those atoms.", "Electrons between the atoms, as in an electride, count as an atom's unless the density has a maximum there.", "The values leave out spin–orbit coupling."], "values": {"mean_charges_e": {"Mg": 1.45, "Ni": -4.54, "Bi": -2.08}, "mean_basin_volumes_Å3": {"Mg": 8.1, "Ni": 50.6, "Bi": 51.4}}, "structure": {"cell": {"a": 7.883, "c": 3.751}, "sites": [["Mg", "3f", 0.3472, 0, 0], ["Mg", "3g", 0.7726, 0, 0.5], ["Ni", "1a", 0, 0, 0], ["Bi", "2d", "1/3", "2/3", 0.5]], "relaxed_in": "r²SCAN", "starting_structure": "a calculated one from the Alexandria database"}, "ground_state": {"method": "r²SCAN", "program": "our DFT code", "energy_above_hull_meV_per_atom": 30, "magnetic_order": "none"}, "run_times": {"this_property": ["Our DFT code, r²SCAN single point with Bader charges (9 atoms, 637 k-points): 28 s on 4 vCPUs (AMD EPYC)."]}}